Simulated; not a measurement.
{"film": "amorphous In–Ga–Mg oxide (In:Ga:Mg = 1:1:1)", "defect": "one added H", "series": "Added H atoms in amorphous In–Ga–Mg oxide (In:Ga:Mg = 1:1:1), from site to site", "method": "Plane-wave PAW DFT in our DFT code, at the one k-point (¼, ¼, ¼) and at the film's own fixed lattice. r²SCAN found the structures, with the middle of a smooth cutoff at 330 eV in the searches and then at 540 eV. HSE06, DD-PBE0 and HISS are single points at those structures, at 510 eV. DD-PBE0 has 1/ε∞ = 0.3 of exact exchange, by the film's calculated ε∞, and HISS is a double range-separated hybrid. An even number of electrons was relaxed without spin, and then tested for a lower magnetic state in r²SCAN, but in the hybrids only at saddles with a narrow gap. \"HSE06, relaxed\" is no single point, but has each structure converged again in HSE06. At each charge DFT relaxed starting structures about the site, and for a full shell that stayed there a learned potential proposed more. The lowest form at the site was taken, which needn't be the lowest in the cell. Where hops were searched, it then settled, step by step, into any lower minimum that it reaches with its electrons kept, either over less than 0.2 eV or, if that minimum is no hop away, by a way no higher than its lowest hop. Values are for the settled form unless they say otherwise. H was searched throughout one sphere, of radius 3.5 Å about an O, so its forms lie at different places. At +1 it's a hydroxyl. At −1 it was searched as H⁻ on metal, and separately as a hydroxyl beside two electrons that metals trap within 4.2 Å of the H, and a level takes the lower of those in each method unless it says otherwise. That second search mostly began by drawing two metals together as the O between them made way, or by making room for a lone pair on any Sn, Sb or Ge. It had no learned potential, hops or settling, so how fast its form arises is unknown, and charge 0 wasn't started from it. A formation energy has the Fermi level at the conduction edge, counts O from ½O₂ and H from ½H₂ at rest, and has Kumagai and Oba's correction for a charge's images. A level (q/q′) is the Fermi level at which those charges tie. Levels are counted from the same method's conduction edge in the perfect cell, with its atoms at rest, so a negative one is in the gap and a positive one in the band. That edge is at Γ, from a 2×2×2 mesh. Electrons that spread over more than a quarter of the atoms are the band's, and give no value. Atoms' shares and charges, lengths and harmonic wavenumbers are r²SCAN's. A free energy adds the ideal gas and three modes for each atom that comes or goes, and no other change in the film's vibrations or edges. To see whether the glass itself had relaxed, each full shell's form was undone, with any missing O put back in the best of up to 25 holes. A form one hop away wasn't, and may include such a gain. It's the end of one of the lowest few hops, and others may end lower. A metal counts as bonded to O and to H within 2.65 and 2.45 Å for In, 2.35 and 2.2 Å for Ga and 2.65 and 2.45 Å for Mg. A bond to O is broken or made if it passes that by 0.15 Å on both sides. Coordinates are in Å from the O, the vacant site, the H or the middle of two H.", "film's_making": "The film is modelled by 6 cubic and periodic cells of 154 atoms, with no surface and no hydrogen of their own. They're fully oxidised (In at +3, Ga at +3, Mg at +2), so no cation dopes them, and they have no carriers. A learned potential cooled each from a melt, at 30 K/ps from 1,900 to 700 K, at no pressure. Its cations began mixed at random, and cells so small can't show whether they would separate. r²SCAN relaxed the cells to zero pressure, though a cube keeps a shear stress, mostly of 1 to 2 GPa, and aged them: it put a vacancy (neutral, and +2) or a proton at each O, or a hydride beside each metal atom, relaxed, undid that and relaxed again, and kept forms that were over 0.04 eV lower with no O–O or metal–metal bond. A wider search can still find lower ones. A sputtered or ALD film isn't made so, and its structure may differ.", "known_errors": "A random sample of defects was repeated, across some tens of amorphous oxides of In or Sn with various other cations. At the same structures, 34 r²SCAN levels differed in VASP by 0.03 eV, and 70 formation energies by 0.05 (root mean squares; 2 and 4% of the gap). From each method's conduction edge, 136 levels lay on average 0.53 eV higher in r²SCAN than in the RPA with G₀W₀'s edge, and 0.38 higher in HSE06 (20 and 14% of G₀W₀'s gap). DD-PBE0's and HISS's differed from the RPA's by 2 and 4% of it (root mean squares), though their gaps are 19 and 23% wider. None of those was a one-electron level, or that of a hydroxyl's own search. At 16 sites in ten oxides with other cations than In, Ga and Zn, about 50% more starts were added to r²SCAN's search for a hydroxyl at −1. Fourteen kept their energy within 0.05 eV. One came out 0.09 eV higher, and one 0.74 lower, which lowers its level by about a third of r²SCAN's gap. The following tests are of the same methods in amorphous In–Ga–Zn oxides. At 34 sites r²SCAN's search was repeated with twice the effort and another seed. Of their 60 forms, 49 kept their energy within 0.05 eV. Seven came out lower, by up to 0.4 eV (about 30% of r²SCAN's gap), and four higher, by up to 0.75. Forms in five compositions were relaxed again in cells eight times as large, in r²SCAN at the lower cutoff and with no new search. Some bare vacancies then gave their electrons to the band, and fell by 0.4 to 1.5 eV (30% of r²SCAN's gap or more), so the small cell can hold forms that a film wouldn't. They were all three neutral ones whose filled level lay within 0.3 eV of the conduction edge, three of 13 from there to 0.7, and seven of nine at +1 within 0.6, but none of 13 deeper forms. With electrons kept at the defect, 39 levels moved by 0.05 eV (root mean square; 4% of that gap), and 81 formation energies by 0.06, but 20 others, in which more than five atoms move over 0.5 Å, by 0.18 (15%). Those tests were made before the hydroxyl was searched at −1. With about twice the starts its energy stayed within 0.05 eV at 17 of 24 sites, fell at six, by up to 0.3 eV (about 25% of r²SCAN's gap), and rose at one, by 0.4. A site then also starts from the whole cell's other minima, which lowered about one in eight, by a median of 0.3 eV and up to 1.2. Others may be missed by as much. In cells eight times as large, 20 forms with two electrons trapped beside one H were relaxed again too. Five of the nine whose filled level lay over r²SCAN's conduction edge or within 0.3 eV of it gave them to the band, but none of 11 deeper ones. With their electrons kept, their levels moved by 0.05 eV (root mean square; 3% of r²SCAN's gap). With the hydroxyl, 13 r²SCAN levels differed in VASP by 0.02 eV (2% of the gap), and 11 lay on average 0.57 eV over the RPA's, HSE06's 0.36 over, DD-PBE0's 0.04 under and HISS's 0.06 over (19, 12, 1 and 2% of G₀W₀'s gap). The correction for images puts its whole charge at the H, which by a model of two point charges lowers its level by about 0.02 eV.", "lab_check": "Nothing that this method gives for defects in this film has been checked against measurements. Against six measured amorphous oxides with Sn or Mg, HSE06's gaps were on average 31% too narrow, and HISS's and DD-PBE0's 12 and 15% off (root mean squares). What follows is of the same method in oxides of In, Ga and Zn alone. We found no measured thermodynamic level or formation energy of this defect in an amorphous film, so those and their trends with composition are unchecked. r²SCAN and HSE06 make H a shallow donor in crystalline ZnO, In₂O₃ and β-Ga₂O₃, as H or muonium is observed to be, while DD-PBE0 and HISS put its (+1/−1) level 0.3 eV under β-Ga₂O₃'s conduction edge. In dense amorphous InGaZnO₄ each method makes the lowest H⁺ stabler than the lowest H⁻ up to the conduction edge, in all eight cells, and in HSE06 no neutral atom was stable at any of 58 sites, as measured carriers and muons imply. A hydroxyl beside two trapped electrons, which was searched after that check, is stabler than the cell's lowest H⁺ at the edge in one of them in DD-PBE0 and HISS, and in none in r²SCAN or HSE06. With no bar set, H⁻'s filled level there (at the 50 or so sites where it stood out from the valence band) was on average 27% shallower in HSE06 than a measured state that grows with H but may be OH's, and 3 to 6% deeper in HISS and DD-PBE0. Five of hydrogen's harmonic wavenumbers in crystalline ZnO and In₂O₃ were 5.3% from measured ones in r²SCAN (root mean square, with the stretches' anharmonicity taken out), which just misses our bar of 5%. HSE06's gap of amorphous InGaZnO₄ is 21% under measured ones, and DD-PBE0's and HISS's are 8 to 9% over.", "cell": {"atoms": "In22 Ga22 Mg22 O88", "side_Å": 12.43, "film's_density_g/cm³": 5.2}, "site": "cell 1, site 132, an O that was chosen at random, apart from its cell's others", "cell's_gap_eV": {"r²SCAN": 2.1, "HSE06": 3.09, "DD-PBE0": 4.25, "HISS": 3.97, "HSE06, relaxed": 3.17}, "calculated_static_permittivity_in_the_correction": 12.0, "charges": [{"charge": "+1", "starting_structures": "55, of which 15 went to another place or bonding", "hydrogen_is": "a hydroxyl", "hydrogen": [{"nearest_O_Å": 0.999, "next_O_Å": 1.72, "between_those_O_Å": 2.67, "nearest_O's_metals": "Ga at 1.92 Å (4 O), In at 2.30 Å (5 O), In at 2.38 Å (5 O)", "Bader_charge_e": 0.63}], "from_the_chosen_site_Å": 2.26, "film's_change": {"furthest_move": "O by 0.47 Å"}, "atoms_within_3.5_Å_xyz": "H 0.00 0.00 0.00; O -0.27 -0.20 -0.94; O 0.70 0.84 1.32; O -1.89 -0.27 1.26; Ga 1.32 -0.83 -1.80; Mg -1.20 1.67 1.44; In 0.19 1.97 -1.79; In -2.55 -0.44 -0.73; O 2.59 -1.21 -0.57; O -1.33 2.58 -0.43; Ga 0.77 -0.07 2.90; O 1.87 0.85 -2.26; Mg 1.90 -2.27 0.93; O 0.96 -1.84 2.58; O 0.29 -3.37 0.37", "H's_wavenumbers_cm⁻¹": [3087, 1187, 939], "formation_energy_eV": {"r²SCAN": -0.31, "HSE06": -0.18, "DD-PBE0": 0.28, "HISS": 0.12, "HSE06, relaxed": -0.14}, "of_which_the_images'_correction_in_r²SCAN_eV": 0.14, "to_add_for_a_free_energy_eV": {"for its H, against 0.05 bar of H₂": {"100 °C": 0.44}}}, {"charge": "0", "searched_without": "any start from the hydroxyl beside trapped electrons, which with one electron may be a form too, and the lowest", "starting_structures": "2, of which 1 trapped their charge elsewhere in the film and 1 gave electrons to the conduction band", "no_form": "r²SCAN found none here, and the hybrids weren't tried."}, {"charge": "−1", "searched_as": "H⁻ on metal", "starting_structures": "45, of which 11 went to another place or bonding and 5 gave electrons to the conduction band", "hydrogen_is": "H on metal", "hydrogen": [{"nearest_O_Å": 2.401, "its_metals": "Ga at 1.55 Å (3 O)", "Bader_charge_e": -0.4}], "from_the_chosen_site_Å": 2.58, "film's_change": {"furthest_move": "O by 1.95 Å", "move_over_0.5_Å": "1 O, 1 In and 2 Mg", "bonds_broken": "1 In–O, 2 Ga–O and 3 Mg–O", "bonds_made": "3 In–O and 1 Mg–O"}, "atoms_within_3.5_Å_xyz": "H 0.00 0.00 0.00; Ga 1.12 -0.10 -1.06; O -1.78 0.35 1.57; In -2.51 0.12 -0.40; O -1.45 -0.53 -2.10; O 2.68 -0.43 -0.03; O 0.87 1.50 2.12; Mg 1.88 -1.43 1.44; O 1.66 1.52 -1.77; O 0.36 -2.72 0.97; Mg -1.00 2.23 1.81; O 1.31 -1.22 -2.47; O -1.09 3.26 0.00; Mg -1.66 -3.03 0.16", "H's_wavenumbers_cm⁻¹": [1965, 761, 545], "highest_filled_Kohn–Sham_level_with_over_8%_on_H,_where_near_or_over_the_valence_edge_eV": {"HSE06": -2.57, "DD-PBE0": -3.73, "HISS": -3.44, "HSE06, relaxed": -2.64}, "formation_energy_eV": {"r²SCAN": 0.93, "HSE06": 0.77, "DD-PBE0": 0.22, "HISS": 0.26, "HSE06, relaxed": 0.72}, "of_which_the_images'_correction_in_r²SCAN_eV": 0.13, "a_lower_form_one_hop_away": {"hop": "H moves among the metals", "barrier_in_r²SCAN_eV": 0.88, "formation_energy_eV": {"r²SCAN": 0.55, "HSE06": 0.43, "DD-PBE0": -0.07, "HISS": 0.08, "HSE06, relaxed": 0.38}}, "to_add_for_a_free_energy_eV": {"for its H, against 0.05 bar of H₂": {"100 °C": 0.32}}}, {"charge": "−1", "searched_as": "a hydroxyl beside two trapped electrons", "starting_structures": "82, of which 23 went to another place or bonding, 19 gave electrons to the conduction band and 9 trapped their charge elsewhere in the film", "hydrogen_is": "a hydroxyl", "hydrogen": [{"nearest_O_Å": 0.986, "next_O_Å": 1.83, "between_those_O_Å": 2.8, "nearest_O's_metals": "In at 2.14 Å (5 O), Mg at 2.24 Å (5 O), Mg at 2.42 Å (6 O)", "Bader_charge_e": 0.6}], "trapped_electrons": {"of_the_highest_filled_level": "In with 3 O has 22% (and gains 0.68 e), In with 5 O has 14% (and gains 0.40 e)", "closest_of_those_metals": "In–In at 2.79 Å, against 4.21 in the perfect film"}, "from_the_chosen_site_Å": 0.92, "film's_change": {"furthest_move": "In by 1.24 Å", "move_over_0.5_Å": "1 In", "bonds_broken": "2 In–O", "bonds_made": "1 Mg–O"}, "atoms_within_3.5_Å_xyz": "H 0.00 0.00 0.00; O -0.37 0.04 0.91; O 0.73 0.28 -1.65; Mg 0.11 2.22 0.81; O 1.98 1.42 0.75; Mg 0.41 -2.14 1.63; In -1.15 -0.49 -2.49; In -2.42 0.49 1.31; Ga 1.97 0.49 2.31; O 1.46 -2.81 -0.21; O -2.23 -1.90 -1.27; O 2.16 -1.29 2.03; O -0.17 3.12 -1.02; Ga 2.37 -0.34 -2.28; Mg -0.51 -3.20 -0.98; O -1.12 -3.12 0.94; O -3.18 1.31 -0.43", "H's_wavenumbers_cm⁻¹": [3307, 1017, 903], "trapped_electrons'_Kohn–Sham_level_eV": {"r²SCAN": -0.52, "HSE06": -1.09, "DD-PBE0": -2.09, "HISS": -1.56, "HSE06, relaxed": -1.18}, "formation_energy_eV": {"r²SCAN": 0.44, "HSE06": 0.21, "DD-PBE0": -0.23, "HISS": 0.06, "HSE06, relaxed": 0.16}, "of_which_the_images'_correction_in_r²SCAN_eV": 0.1, "to_add_for_a_free_energy_eV": {"for its H, against 0.05 bar of H₂": {"100 °C": 0.44}}, "relaxed_at_+1,_in_r²SCAN_at_the_lower_cutoff": {"over_the_form_given_at_+1_eV": 0.13, "film's_furthest_atom_from_its_first_place_Å": 0.94}}], "level_(+1/−1)_from_the_conduction_edge_eV": {"r²SCAN": 0.38, "HSE06": 0.2, "DD-PBE0": -0.25, "HISS": -0.03, "HSE06, relaxed": 0.15}, "that_level_with_each_form_at_−1_eV": {"searched as H⁻ on metal": {"r²SCAN": 0.62, "HSE06": 0.48, "DD-PBE0": -0.03, "HISS": 0.07, "HSE06, relaxed": 0.43}, "searched as a hydroxyl beside two trapped electrons": {"r²SCAN": 0.38, "HSE06": 0.2, "DD-PBE0": -0.25, "HISS": -0.03, "HSE06, relaxed": 0.15}}, "that_level_with_the_lower_forms_one_hop_away_eV": {"r²SCAN": 0.38, "HSE06": 0.2, "DD-PBE0": -0.25, "HISS": -0.03, "HSE06, relaxed": 0.15}, "stable_charge_at_the_conduction_edge,_before_any_hop": {"r²SCAN": "+1", "HSE06": "+1", "DD-PBE0": "−1", "HISS": "−1", "HSE06, relaxed": "+1"}, "those_methods_agree_on_it": false, "note_on_the_runs": "A run of rough relaxations has up to four, with the time of all and the steps of the longest.", "run_times": ["rough r²SCAN relaxations of a search, in our DFT code, 55 runs (154 to 155 atoms): 51 to 2,410 s each on 4 vCPUs (AMD EPYC, Intel Xeon).", "relaxations with a learned potential, and not DFT, 2 runs (155 atoms): 7 to 8 s each on one shared H100.", "r²SCAN relaxation and single point, in our DFT code, 5 runs (154 to 155 atoms): 170 to 644 s each on 8 vCPUs (AMD EPYC, Intel Xeon).", "single points in HSE06, DD-PBE0, HISS, with the search for lower states, in our DFT code, 4 runs (154 to 155 atoms): 42 to 50 s each on one H100.", "HSE06 relaxation and single point, in our DFT code, 4 runs (154 to 155 atoms): 22 to 25 s each on one H100.", "r²SCAN force constants by finite differences, in our DFT code, 3 runs (155 atoms): 156 to 354 s each on 8 vCPUs (AMD EPYC, Intel Xeon).", "the molecule H₂ in each method, in our DFT code (2 atoms): 104 s on 8 vCPUs (AMD EPYC).", "single points in r²SCAN, HSE06, DD-PBE0, HISS, with the search for lower states, in our DFT code (154 atoms): 129 s on one H100.", "single points in HSE06, with the search for lower states, in our DFT code (154 atoms): 35 s on one H100."]}